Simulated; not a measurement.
{"formula": "YHfAl", "space_group": "P4/nmm", "property": "orbital make-up of the electronic states", "method": {"name": "r²SCAN, with Löwdin's projections of the states", "program": "our DFT code", "known_error": "In our tests on 61 crystals, our DFT code and VASP agreed within 0.05 eV on a centre and 1 point on a share nine times in ten, but another choice of orbitals often changes a share by 10 to 60% of itself, and typically moves a centre by 0.1 eV, or by 0.3 for an early metal's d and 0.7 for a metal's p."}, "notes": ["Our DFT code projects the states on free atoms' orbitals, made orthogonal by Löwdin's method, and our own script averages over energy, so counts and shares are approximate.", "A shell's centre is the mean energy of the middle 80% of its filled states, over all its element's atoms, and its marks are the means around their 10% and 90% points. Its count includes its share of the bonds, so a formally empty shell has one too.", "Energies are from the Fermi level, and states are counted down to −17 eV. A shell may have gaps between its marks, so its centre is a mean and needn't be a level. Weight in a distant band can pull a mark far out, and the centre too.", "Densities of states are of both spins, and are converged to about 5%, except beside narrow peaks and in dips. Those at the Fermi level are averaged over about 0.1 eV, so beside a steep edge they take in its tail.", "The rest of the states lies in shells that aren't named, such as most elements' outer s, or in no orbital, as between the atoms. Most metals' empty p shells aren't projected on, so their neighbours' counts and shares take in part of that weight.", "The d shell of Y is wide enough to take in part of the neighbours' states, so its weight in the filled states and at the Fermi level can be too high.", "These states are calculated without spin–orbit coupling, which would split Hf 5d."], "values": {"filled_shells": {"Y 4d": {"electrons_per_atom": 1.9, "centre_eV": -1.3, "lower_mark_eV": -4.2, "upper_mark_eV": -0.2}, "Hf 5d": {"electrons_per_atom": 3.0, "centre_eV": -1.36, "lower_mark_eV": -3.8, "upper_mark_eV": -0.3}, "Al 3p": {"electrons_per_atom": 2.5, "centre_eV": -1.62, "lower_mark_eV": -3.6, "upper_mark_eV": -0.4}}, "states_at_the_fermi_level_per_eV_per_atom": 0.84, "mean_states_per_eV_per_atom_in_ranges_from_the_fermi_level": {"−1.5 to 0 eV": 1.1, "−0.3 to 0 eV": 0.78, "0 to 0.3 eV": 0.98, "0 to 1.5 eV": 0.77}, "shares_at_the_fermi_level_percent": {"Hf 5d": 39, "Y 4d": 37, "Al 3p": 17, "the rest": 7}, "states_at_the_fermi_level_per_eV_per_atom_of_its_element": {"Y 4d": 0.93, "Hf 5d": 0.99, "Al 3p": 0.43}}, "structure": {"origin_choice": 2, "cell": {"a": 4.3, "c": 7.975}, "sites": [["Y", "2c", 0.25, 0.25, 0.342], ["Hf", "2a", 0.75, 0.25, 0], ["Al", "2c", 0.25, 0.25, 0.7502]], "relaxed_in": "r²SCAN", "starting_structure": "a calculated one from the Alexandria database"}, "ground_state": {"method": "r²SCAN", "program": "our DFT code", "energy_above_hull_meV_per_atom": 75, "magnetic_order": "none"}, "notes_on_the_results": {"notes": ["Within 1.5 eV of the Fermi level the density of states, per eV and atom and averaged over about 0.1 eV, is highest (1.86) at −0.40 eV. It stays above half of that from −0.62 to −0.23 eV. Within 1.5 eV of the Fermi level it is lowest (0.57) at the upper end of that range."]}, "run_times": {"this_property": ["Our DFT code, r²SCAN single point with density of states (6 atoms, 320 k-points, 2,025-point k-mesh for the density of states): 27 s on 4 vCPUs (AMD EPYC)."]}}